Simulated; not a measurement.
{"formula": "Li3UO4", "space_group": "I4/mmm", "property": "effective masses", "method": {"name": "r²SCAN+U without spin–orbit coupling or phonons, as the bare bands' conductivity masses, averaged over each edge's carriers at 300 K", "program": "The DFT code and BoltzTraP2 26.3.1"}, "notes": ["A carrier's mass is the harmonic mean over directions.", "The distance to the next band is the least at one k-point, among the states within 0.1 eV of the edge.", "The masses are averaged over magnetic domains.", "The moments are held in their order, which a real crystal may have lost at 300 K. Another order, even of nearly the same energy, can halve or double a heavy mass.", "Values are capped at 50 mₑ. A heavier mass is only rough, and the interpolation's noise can make it far too light.", "These masses can depend strongly on the U, and with the same U two codes differed by a quarter in one of our tests. Real carriers in such a crystal may hop as small polarons, which are left out.", "In reality an actinide's 5f bands are much changed by spin–orbit coupling and by correlation, which are left out, so the figures for any edge that is made of them are only a rough guide.", "The remaining notes are on the crystal's structure and ground state.", "The ground state's moments on uranium are the spins alone, without the orbital moments that spin–orbit coupling brings. The real moments on uranium, and their order, may be quite different, or they may vanish.", "In our tests on UO₂, CeO₂ and CeF₃, the gap in r²SCAN+U was about 1 to 3 eV too narrow (against the measured gaps in Chen and Kaltsoyannis, J. Phys. Chem. C 126, 11426, 2022; Lukens et al., Chemical Science, 2023; and Itoh et al., Journal of Luminescence, 2009).", "With spin–orbit coupling a gap in r²SCAN+U is usually too narrow, so it needn't be nearer the real one than the gap without.", "r²SCAN+U can choose the wrong magnetic order, or give one to a crystal that really has none."], "caution": "Some of these results are doubtful; see the notes after them.", "structure": {"cell": {"a": 4.473, "c": 8.368}, "sites": [["Li", "2a", 0, 0, 0], ["Li", "4d", 0, 0.5, 0.25], ["U", "2b", 0, 0, 0.5], ["O", "4c", 0, 0.5, 0], ["O", "4e", 0, 0, 0.2601]], "relaxed_in": "r²SCAN+U (U = 1 eV on uranium)", "starting_structure": "a calculated one from the Materials Project"}, "values": {"electron_mass_mₑ": 2.6, "electron_masses_by_direction_mₑ": {"in the ab plane": 1.8, "along c": "over 50"}, "electron_density_of_states_mass_mₑ": 6.5, "effective_density_of_conduction_states_at_300_K_per_cm3": 4.2e+20, "distance_to_the_next_conduction_band_of_its_spin_eV": 0.0, "hole_mass_mₑ": "over 50", "hole_masses_by_direction_mₑ": {"in the ab plane": "over 50", "along c": "over 50"}, "hole_density_of_states_mass_mₑ": 43, "effective_density_of_valence_states_at_300_K_per_cm3": 7.2e+21, "distance_to_the_next_valence_band_of_its_spin_eV": 0.91}, "ground_state": {"method": "r²SCAN+U", "program": "dft", "energy_above_hull_meV_per_atom": 0, "magnetic_order": "antiferromagnetic"}, "notes_on_the_results": {"notes": ["Electrons: 1.77 mₑ in the ab plane and 66 along c, with a harmonic mean of 2.61. Their density-of-states mass, with all bands and valleys, is 6.50 mₑ. At the edge's own wavevector, the next band of its spin lies 0.03 eV higher. Among the states within 0.1 eV of the edge, that vertical distance falls to zero.", "Holes: 370 mₑ in the ab plane and 210 along c, with a harmonic mean of 290. Their density-of-states mass, with all bands and valleys, is 43.4 mₑ. At the edge's own wavevector, the next band of its spin lies 1.79 eV lower. Among the states within 0.1 eV of the edge, that vertical distance falls to about 0.91 eV.", "The magnetic cell is twice as large as the crystal's primitive cell. That folds the bands, so the next band can be the same one, brought from another wavevector."], "on_the_method": {"known_error": "We have no test on magnets or on bands as narrow as its holes', whose masses depend strongly on the functional and the U, and whose real carriers often hop as small polarons."}}, "run_times": {"this_property": ["r²SCAN+U single point with band energies, 5 runs (16 atoms, 216 k-points, spin-polarised): from 10 s (bands at 60 k-points) to 25 s (bands at 320 k-points) on 16 vCPUs (AMD EPYC), summing to 92 s.", "BoltzTraP2, band interpolation and Boltzmann transport (16 atoms, 8 bands, 546 irreducible k-points): 7 s on 4 vCPUs (AMD EPYC).", "Together these used 25 vCPU-minutes."]}}